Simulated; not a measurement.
{"formula": "La4Pd2Au5", "space_group": "P2/m", "property": "Mössbauer parameters", "of": {"nucleus": "197Au"}, "method": {"name": "r²SCAN", "program": "dft", "known_error": "Those of linear gold(I) were 11 to 38% too small, and those of square-planar gold(III) up to 1.9 mm/s off, most of all where the measured one is near zero."}, "notes": ["Spin–orbit coupling is left out, which can move the gradients at and beside Au. In our tests it moved some heavy elements' by next to nothing, and Bi's in Bi₂Se₃ by over half.", "Where the asymmetry is near 1, the signs and Vzz's axis say little.", "The line was fitted to shifts from −1.47 to +2.45 mm/s, so one outside that range may be further off."], "values": {"sites": {"Au1": {"isomer_shift_mm_per_s": null, "quadrupole_splitting_mm_per_s": -3.62, "Vzz_1e21_V_per_m2": -31.9, "asymmetry": 0.66, "Vzz_axis": "at 15° to its shortest bond (to Au)"}, "Au2": {"isomer_shift_mm_per_s": null, "quadrupole_splitting_mm_per_s": 2.2, "Vzz_1e21_V_per_m2": 18.7, "asymmetry": 0.83, "Vzz_axis": "along b"}, "Au3": {"isomer_shift_mm_per_s": null, "quadrupole_splitting_mm_per_s": -3.55, "Vzz_1e21_V_per_m2": -31.1, "asymmetry": 0.69, "Vzz_axis": "towards a neighbouring Au"}}}, "structure": {"cell": {"a": 7.515, "b": 3.955, "c": 9.124, "beta": 91.48}, "sites": [["La", "2m", 0.2464, 0, 0.6114], ["La", "2m", 0.2846, 0, 0.144], ["Pd", "2n", 0.4436, 0.5, 0.36], ["Au", "1b", 0, 0.5, 0], ["Au", "2n", 0.0758, 0.5, 0.3552], ["Au", "2n", 0.3497, 0.5, 0.8821]], "relaxed_in": "r²SCAN", "starting_structure": "a calculated one from the Alexandria database"}, "ground_state": {"method": "r²SCAN", "program": "dft", "energy_above_hull_meV_per_atom": 32, "magnetic_order": "none"}, "notes_on_the_results": {"notes": ["The parameters are for atoms at rest. Velocities are for the γ ray of 77.3 keV. The splitting has the sign of eQVzz, for the ground level's tabulated quadrupole moment Q of +547 mb (Stone, IAEA, INDC(NDS)-0833, 2021). A site's number counts its element's sites in the structure's order.", "At Au1 the isomer shift comes out as +5.33 mm/s.", "At Au2 the isomer shift comes out as +6.54 mm/s.", "At Au3 the isomer shift comes out as +5.94 mm/s.", "By Löwdin's projections in the DFT code, Au1's d orbitals hold 9.67 electrons, and dxy + dx²−y² − (dxz + dyz)/2 − dz² is −0.01, with z along the axis of Vzz; Au2's d orbitals hold 9.62 electrons, and dxy + dx²−y² − (dxz + dyz)/2 − dz² is 0.00, with z along the axis of Vzz; Au3's d orbitals hold 9.64 electrons, and dxy + dx²−y² − (dxz + dyz)/2 − dz² is +0.02, with z along the axis of Vzz. These counts move charge from anions to cations, so they compare only between sites with like neighbours, and to about 0.03 electron. A positive imbalance makes Vzz more positive, but uneven p orbitals, which aren't counted, often outweigh it.", "The isomer shift is against a source in Pt, from the density at the nucleus by a straight line that is fitted to the measured shifts of 12 sites. It misses those by nearly a fifth of their range, so the shift isn't given as a value."]}, "run_times": {"this_property": ["r²SCAN single point with electric field gradients (11 atoms, 660 k-points): 3.8 min on 4 vCPUs (Intel Xeon).", "r²SCAN single point with electric field gradients on a coarser k-mesh as a check (11 atoms, 320 k-points): 42 s on 4 vCPUs (Intel Xeon).", "r²SCAN single point (11 atoms, 320 k-points): 32 s on 16 vCPUs (Intel Xeon).", "Together these used 26 vCPU-minutes."]}}